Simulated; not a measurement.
{"formula": "Pd3InO6", "space_group": "Cmmm", "property": "a calculation that gave no result", "of": {"calculation": "magnetocrystalline anisotropy", "settings": {"functional": "r2SCAN", "self-consistent": false}}, "method": {"name": "magnetocrystalline anisotropy, for the crystal as relaxed in r²SCAN", "program": "dft"}, "notes": ["The remaining notes are on the crystal's structure and ground state.", "Without a U, r²SCAN can turn an insulating oxide or halide with moments into a metal.", "r²SCAN can give a metal moments that are too large, or that the real one lacks, and can choose the wrong order."], "structure": {"cell": {"a": 7.031, "b": 9.973, "c": 3.31}, "sites": [["Pd", "2a", 0, 0, 0], ["Pd", "4f", 0.25, 0.25, 0.5], ["In", "2b", 0.5, 0, 0], ["O", "4j", 0, 0.3499, 0.5], ["O", "8p", 0.2108, 0.1281, 0]], "relaxed_in": "r²SCAN", "starting_structure": "a calculated one from the Alexandria database"}, "ground_state": {"method": "r²SCAN", "program": "dft", "energy_above_hull_meV_per_atom": 20, "magnetic_order": "antiferromagnetic"}, "notes_on_the_results": {"notes": ["The anisotropy is not settled, since the spins' response to spin–orbit coupling could not be solved."]}, "run_times": {"this_calculation": ["r²SCAN single point with force-theorem magnetic anisotropy, stopped by an error (10 atoms, 324 k-points, spin-polarised): 44 s on 16 vCPUs (AMD EPYC)."]}}